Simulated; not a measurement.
{"material": "LaAl₀.₂₅Sc₀.₇₅O₃/YLuO₃ on LaAl₀.₂₅Sc₀.₇₅O₃(001)", "family": "junctions of perovskite oxides", "design": {"substrate": "LaAl0.25Sc0.75O3", "face": "001", "first": "LaAl0.25Sc0.75O3", "second": "YLuO3"}, "junction": "LaAl₀.₂₅Sc₀.₇₅O₃/YLuO₃ on LaAl₀.₂₅Sc₀.₇₅O₃(001)", "structure": "perovskite", "substrate": "LaAl₀.₂₅Sc₀.₇₅O₃", "face": "(001)", "method": {"program": "dft", "version": "0.2.0 for most permittivities and relaxations of superlattices", "settings": "PAW at 520 eV. Each layer is relaxed in r²SCAN as a strained bulk crystal. Its band edges are those of a dielectric-dependent hybrid, which is PBE0 with its share of exact exchange set once to the inverse of the layer's electronic permittivity in r²SCAN. r²SCAN adds the shifts from a finer k-mesh and from spin–orbit coupling. The potentials at the atoms of an r²SCAN superlattice line up the two layers, whose middles are held while the interfaces relax, and the barriers are the mean of its two interfaces'."}, "check_against_measurements": {"summary": "The barrier for holes was compared with five measured junctions (Schafranek et al., 2011; Treske et al., 2015; Baniecki et al., 2017; Kim et al., 2019; Hoffmann et al., 2026), which are too few for a verdict. Two of the five are photoemission values that their authors think 0.3 and 0.4 eV too small, and two more junctions were left out since laboratories disagree. Its mean error was 0.58 eV in a value, more than the measured values' mean size of 0.34 eV, and 0.43 eV in a change between two junctions, which beats predicting no change (0.73 eV) only through one of the five. Two barriers calculated as 1.1 eV were measured as 0.16 and 0.30 eV, and one calculated as −0.54 eV as 0.15 eV. HSE06, which hadn't been chosen beforehand, did better on the same five, with 0.37 eV in a value and 0.16 eV in a change. The barrier for electrons did worse than predicting no change, with a mean error of 1.2 eV on six junctions, whose values were derived from valence offsets and gaps, or from tunnelling fits that their authors call underestimates (Kim et al., 2017 and 2019; Cho et al., 2021). Alloys and the gaps are unchecked.", "properties": {"barrier for holes": {"bar": "missed, with too few cases, an error in a change of 0.43 eV, against a bar of 0.35 and 0.73 for predicting no change, and an error in a value of 0.58 eV, against a bar of 0.17", "least_change_taken_as_resolved": "0.75 eV"}}, "failed": {"barrier for electrons": "an error in a change of 0.83 eV, against a bar of 0.13 and 0.27 for predicting no change"}}, "warnings": "An alloy is one small ordered cell, the interfaces are undoped, and the atoms don't vibrate. Whether a layer could be grown, or would relax its strain, separate or take another structure, is untested. Each bulk layer keeps a centre of inversion, so a ferroelectric is calculated unpolarised. The superlattice's free planes can polarise. In five junctions with a titanate, barring their moves in the plane changed the r²SCAN line-up by up to 0.05 eV. Relaxed in the DFT code's r²SCAN, eleven alloys' lattice constants lay from 0.1% below to 0.8% above the interpolated ones, so an alloy's strains can be out by that much. Two B cations in equal amounts are in rock-salt order, whose gap may be far from a random alloy's. The layers share an AO plane at one interface and a BO₂ plane at the other, and the barriers are the mean of the two. Those planes leave no charge even where the cations' valences differ, so any electron gas is left out.", "definitions": "The barrier for electrons is the second layer's conduction edge less the first's, and that for holes is the first's valence edge less the second's. Of the four methods, the last is the result, and the only one that the check against measurements speaks of. The substrate only sets the lattice in the plane. Strain is positive under tension, against a lattice that in an alloy is interpolated linearly between calculated ones.", "barriers_from_the_first_layer_into_the_second_eV": {"r²SCAN": {"electrons": 0.68, "holes": -0.565}, "HSE06": {"electrons": 0.262, "holes": -0.228}, "dielectric-dependent hybrid": {"electrons": 0.349, "holes": -0.091}, "that hybrid with spin–orbit coupling": {"electrons": 0.34, "holes": -0.282}}, "calculated_alignment": "staggered (type II)", "layers": [{"material": "LaAl₀.₂₅Sc₀.₇₅O₃", "is_an_ordered_model_of_an_alloy": true, "strains_along_the_cell_vectors_in_the_plane_percent": [0.0, 0.0], "principal_strains_in_the_plane_percent": [0.0, 0.0], "strain_along_the_growth_percent": 0.23, "mean_bonds_A": {"Al–O": 1.954, "Sc–O": 2.088}, "mean_B_O_B_angles_degrees": {"in the plane": 152.9, "across the plane": 152.3}, "electronic_permittivity_r2scan": 4.59, "share_of_exact_exchange": 0.218, "orbitals_of_the_edges_r2scan": {"valence": {"O 2p": 0.973, "La 5p": 0.009, "La 5d": 0.009}, "conduction": {"O 2p": 0.034, "Sc 3d": 0.549, "La 5d": 0.137, "La 4f": 0.278}}, "gap_eV": {"r²SCAN": 4.541, "HSE06": 5.86, "dielectric-dependent hybrid": 6.285, "that hybrid with spin–orbit coupling": 6.285}, "structure_before_relaxing_A": {"symbols": ["O", "O", "O", "O", "O", "O", "O", "O", "O", "O", "O", "O", "Al", "Sc", "Sc", "Sc", "La", "La", "La", "La"], "cell": [[5.64, 0.0, 0.0], [0.0, 5.64, 0.0], [0.0, 0.0, 7.977]], "positions": [[1.269, 1.551, -0.199404], [4.089, 1.269, 0.199404], [1.551, 4.371, -0.199404], [4.371, 4.089, 0.199404], [0.28203, 0.0, 1.99425], [2.53797, 2.82, 1.99425], [1.269, 1.551, 4.187904], [4.089, 1.269, 3.789096], [1.551, 4.371, 4.187904], [4.371, 4.089, 3.789096], [-0.28203, 0.0, 5.98275], [3.10203, 2.82, 5.98275], [0.0, 0.0, 0.0], [2.82, 2.82, 0.0], [0.0, 0.0, 3.9885], [2.82, 2.82, 3.9885], [2.82, 0.0, 1.99425], [0.0, 2.82, 1.99425], [2.82, 0.0, 5.98275], [0.0, 2.82, 5.98275]]}, "structure_after_relaxing_A": {"symbols": ["O", "O", "O", "O", "O", "O", "O", "O", "O", "O", "O", "O", "Al", "Sc", "Sc", "Sc", "La", "La", "La", "La"], "cell": [[5.64, 0.0, 0.0], [0.0, 5.64, 0.0], [0.018824, 0.005232, 7.995692]], "positions": [[1.213086, 1.517707, 7.656322], [4.145431, 1.196896, 0.34441], [1.513392, 4.448336, 7.651282], [4.445738, 4.127525, 0.33937], [0.472968, 0.108591, 1.899562], [2.336856, 2.951239, 1.987768], [1.129073, 1.701885, 4.362099], [3.953191, 1.118652, 3.612327], [1.705633, 4.526579, 4.383365], [4.529751, 3.943347, 3.633592], [5.185856, -0.103359, 6.096129], [3.321968, 2.693993, 6.007923], [0.0, 0.0, -0.0], [2.82, 2.82, -0.0], [0.009412, 0.002616, 3.997846], [2.829412, 2.822616, 3.997846], [2.864628, -0.172461, 1.95021], [-0.032105, 2.62513, 1.949117], [2.794196, 0.177693, 6.045481], [0.050929, 3.020101, 6.046574]]}}, {"material": "YLuO₃", "is_an_ordered_model_of_an_alloy": false, "strains_along_the_cell_vectors_in_the_plane_percent": [-1.98, -1.98], "principal_strains_in_the_plane_percent": [-1.98, -1.98], "strain_along_the_growth_percent": 3.16, "mean_bonds_A": {"Lu–O": 2.2}, "warning": "The spin–orbit shift of a valence edge with Lu 4f in it is r²SCAN's, and is too large. In LaLuO₃ the DFT code gives 0.21 eV in r²SCAN, and 0.04 eV in the hybrid itself.", "mean_B_O_B_angles_degrees": {"in the plane": 135.5, "across the plane": 132.6}, "electronic_permittivity_r2scan": 4.13, "share_of_exact_exchange": 0.242, "orbitals_of_the_edges_r2scan": {"valence": {"O 2p": 0.687, "Lu 5p": 0.01, "Lu 4f": 0.3}, "conduction": {"O 2s": 0.191, "O 2p": 0.056, "Lu 5s": 0.011, "Lu 6s": 0.156, "Lu 5d": 0.073, "Y 4s": 0.01, "Y 5s": 0.305, "Y 4d": 0.198}}, "gap_eV": {"r²SCAN": 4.656, "HSE06": 5.894, "dielectric-dependent hybrid": 6.543, "that hybrid with spin–orbit coupling": 6.343}, "structure_before_relaxing_A": {"symbols": ["O", "O", "O", "O", "O", "O", "O", "O", "O", "O", "O", "O", "Lu", "Lu", "Lu", "Lu", "Y", "Y", "Y", "Y"], "cell": [[5.64, 0.0, 0.0], [0.0, 5.64, 0.0], [0.0, 0.0, 8.235288]], "positions": [[1.269, 1.551, -0.205892], [4.089, 1.269, 0.205892], [1.551, 4.371, -0.205892], [4.371, 4.089, 0.205892], [0.281987, 0.0, 2.058822], [2.538013, 2.82, 2.058822], [1.269, 1.551, 4.323536], [4.089, 1.269, 3.911752], [1.551, 4.371, 4.323536], [4.371, 4.089, 3.911752], [-0.281987, 0.0, 6.176466], [3.101987, 2.82, 6.176466], [0.0, 0.0, 0.0], [2.82, 2.82, 0.0], [0.0, 0.0, 4.117644], [2.82, 2.82, 4.117644], [2.82, 0.0, 2.058822], [0.0, 2.82, 2.058822], [2.82, 0.0, 6.176466], [0.0, 2.82, 6.176466]]}, "structure_after_relaxing_A": {"symbols": ["O", "O", "O", "O", "O", "O", "O", "O", "O", "O", "O", "O", "Lu", "Lu", "Lu", "Lu", "Y", "Y", "Y", "Y"], "cell": [[5.64, 0.0, 0.0], [0.0, 5.64, 0.0], [0.0, 0.0, 8.39397]], "positions": [[1.095023, 1.724666, 7.709438], [3.915023, 1.095334, 0.684532], [1.724977, 4.544666, 7.709438], [4.544977, 3.915334, 0.684532], [0.825338, 0.408583, 2.098493], [1.994662, 3.228583, 2.098493], [1.095023, 1.724666, 4.881517], [3.915023, 1.095334, 3.512453], [1.724977, 4.544666, 4.881517], [4.544977, 3.915334, 3.512453], [4.814662, -0.408583, 6.295478], [3.645338, 2.411417, 6.295478], [-0.0, -0.0, 0.0], [2.82, 2.82, 0.0], [0.0, -0.0, 4.196985], [2.82, 2.82, 4.196985], [2.957374, -0.304386, 2.098493], [-0.137374, 2.515614, 2.098493], [2.682626, 0.304386, 6.295478], [0.137374, 3.124386, 6.295478]]}}], "superlattice": {"thicknesses_A": {"LaAl₀.₂₅Sc₀.₇₅O₃": 22.0, "YLuO₃": 27.3}, "atoms_held": [1, 3, 6, 8, 11, 14, 17, 20, 23, 26, 29, 31, 34, 36, 39, 42, 45, 48, 51, 53, 56, 59, 63, 66, 70, 73, 76, 79, 82, 85, 89, 92, 95, 98, 102, 105, 108, 111, 115, 118], "structure_before_relaxing_A": {"symbols": ["O", "O", "O", "O", "O", "O", "O", "O", "O", "O", "O", "O", "O", "O", "O", "O", "O", "O", "O", "O", "O", "O", "O", "O", "O", "O", "O", "O", "O", "O", "O", "O", "O", "Al", "Al", "Al", "Sc", "Sc", "Sc", "Sc", "Sc", "Sc", "Sc", "Sc", "La", "La", "La", "La", "La", "La", "La", "La", "La", "La", "La", "O", "O", "O", "O", "O", "O", "O", "O", "O", "O", "O", "O", "O", "O", "O", "O", "O", "O", "O", "O", "O", "O", "O", "O", "O", "O", "O", "O", "O", "O", "O", "O", "O", "O", "O", "O", "O", "O", "O", "Lu", "Lu", "Lu", "Lu", "Lu", "Lu", "Lu", "Lu", "Lu", "Lu", "Lu", "Lu", "Lu", "Y", "Y", "Y", "Y", "Y", "Y", "Y", "Y", "Y", "Y", "Y", "Y", "Y"], "cell": [[5.64, 0.0, 0.0], [0.0, 5.64, 0.0], [0.051766, 0.014388, 49.268556]], "positions": [[1.246028, 1.526863, 48.929186], [1.213086, 1.517707, 7.656322], [1.23191, 1.522939, 15.652014], [4.164255, 1.202128, 8.340102], [4.183079, 1.20736, 16.335794], [1.546334, 4.457492, 48.924146], [1.513392, 4.448336, 7.651282], [1.532216, 4.453568, 15.646974], [4.464562, 4.132757, 8.335062], [4.483386, 4.137989, 16.330754], [0.472968, 0.108591, 1.899562], [0.491792, 0.113823, 9.895254], [0.510616, 0.119055, 17.890946], [2.336856, 2.951239, 1.987768], [2.35568, 2.956471, 9.98346], [2.374504, 2.961703, 17.979152], [1.129073, 1.701885, 4.362099], [1.147897, 1.707117, 12.357791], [1.166721, 1.712349, 20.353483], [3.953191, 1.118652, 3.612327], [3.972015, 1.123884, 11.608019], [3.990839, 1.129116, 19.603711], [1.705633, 4.526579, 4.383365], [1.724457, 4.531811, 12.379057], [1.743281, 4.537043, 20.374749], [4.529751, 3.943347, 3.633592], [4.548575, 3.948579, 11.629284], [4.567399, 3.953811, 19.624976], [5.185856, 5.536641, 6.096129], [5.20468, 5.541873, 14.091821], [3.321968, 2.693993, 6.007923], [3.340792, 2.699225, 14.003615], [3.359616, 2.704457, 21.999307], [0.0, 0.0, 0.0], [0.018824, 0.005232, 7.995692], [0.037648, 0.010464, 15.991384], [2.838824, 2.825232, 7.995692], [2.857648, 2.830464, 15.991384], [0.009412, 0.002616, 3.997846], [0.028236, 0.007848, 11.993538], [0.04706, 0.01308, 19.98923], [2.829412, 2.822616, 3.997846], [2.848236, 2.827848, 11.993538], [2.86706, 2.83308, 19.98923], [2.864628, 5.467539, 1.95021], [2.883452, 5.472771, 9.945902], [2.902276, 5.478003, 17.941594], [5.607895, 2.62513, 1.949117], [5.626719, 2.630362, 9.944809], [5.645543, 2.635594, 17.940501], [2.794196, 0.177693, 6.045481], [2.81302, 0.182925, 14.041173], [0.050929, 3.020101, 6.046574], [0.069753, 3.025333, 14.042266], [0.088577, 3.030565, 22.037958], [1.146789, 1.739054, 23.402113], [1.146789, 1.739054, 31.796083], [1.146789, 1.739054, 40.190053], [3.966789, 1.109722, 24.771177], [3.966789, 1.109722, 33.165147], [3.966789, 1.109722, 41.559117], [3.915023, 1.095334, 0.684532], [1.776743, 4.559054, 23.402113], [1.776743, 4.559054, 31.796083], [1.776743, 4.559054, 40.190053], [4.596743, 3.929722, 24.771177], [4.596743, 3.929722, 33.165147], [4.596743, 3.929722, 41.559117], [4.544977, 3.915334, 0.684532], [0.877104, 0.422971, 26.185138], [0.877104, 0.422971, 34.579108], [0.877104, 0.422971, 42.973078], [2.046428, 3.242971, 26.185138], [2.046428, 3.242971, 34.579108], [2.046428, 3.242971, 42.973078], [1.146789, 1.739054, 28.968162], [1.146789, 1.739054, 37.362132], [1.146789, 1.739054, 45.756102], [3.966789, 1.109722, 27.599098], [3.966789, 1.109722, 35.993068], [3.966789, 1.109722, 44.387038], [1.776743, 4.559054, 28.968162], [1.776743, 4.559054, 37.362132], [1.776743, 4.559054, 45.756102], [4.596743, 3.929722, 27.599098], [4.596743, 3.929722, 35.993068], [4.596743, 3.929722, 44.387038], [4.866428, 5.245805, 21.988153], [4.866428, 5.245805, 30.382123], [4.866428, 5.245805, 38.776093], [4.866428, 5.245805, 47.170063], [3.697104, 2.425805, 30.382123], [3.697104, 2.425805, 38.776093], [3.697104, 2.425805, 47.170063], [0.051766, 0.014388, 24.086645], [0.051766, 0.014388, 32.480615], [0.051766, 0.014388, 40.874585], [2.871766, 2.834388, 24.086645], [2.871766, 2.834388, 32.480615], [2.871766, 2.834388, 40.874585], [2.82, 2.82, -0.0], [0.051766, 0.014388, 28.28363], [0.051766, 0.014388, 36.6776], [0.051766, 0.014388, 45.07157], [2.871766, 2.834388, 28.28363], [2.871766, 2.834388, 36.6776], [2.871766, 2.834388, 45.07157], [3.00914, 5.350002, 26.185138], [3.00914, 5.350002, 34.579108], [3.00914, 5.350002, 42.973078], [5.554392, 2.530002, 26.185138], [5.554392, 2.530002, 34.579108], [5.554392, 2.530002, 42.973078], [2.734392, 0.318774, 21.988153], [2.734392, 0.318774, 30.382123], [2.734392, 0.318774, 38.776093], [2.734392, 0.318774, 47.170063], [0.18914, 3.138774, 30.382123], [0.18914, 3.138774, 38.776093], [0.18914, 3.138774, 47.170063]]}, "structure_after_relaxing_A": {"symbols": ["O", "O", "O", "O", "O", "O", "O", "O", "O", "O", "O", "O", "O", "O", "O", "O", "O", "O", "O", "O", "O", "O", "O", "O", "O", "O", "O", "O", "O", "O", "O", "O", "O", "Al", "Al", "Al", "Sc", "Sc", "Sc", "Sc", "Sc", "Sc", "Sc", "Sc", "La", "La", "La", "La", "La", "La", "La", "La", "La", "La", "La", "O", "O", "O", "O", "O", "O", "O", "O", "O", "O", "O", "O", "O", "O", "O", "O", "O", "O", "O", "O", "O", "O", "O", "O", "O", "O", "O", "O", "O", "O", "O", "O", "O", "O", "O", "O", "O", "O", "O", "Lu", "Lu", "Lu", "Lu", "Lu", "Lu", "Lu", "Lu", "Lu", "Lu", "Lu", "Lu", "Lu", "Y", "Y", "Y", "Y", "Y", "Y", "Y", "Y", "Y", "Y", "Y", "Y", "Y"], "cell": [[5.64, 0.0, 0.0], [0.0, 5.64, 0.0], [0.051766, 0.014388, 49.268556]], "positions": [[1.095413, 1.583608, 48.749484], [1.213086, 1.517707, 7.656322], [1.231158, 1.518715, 15.652162], [4.164255, 1.202128, 8.340102], [4.17635, 1.200689, 16.31896], [1.586971, 4.574141, 48.738629], [1.513392, 4.448336, 7.651282], [1.527528, 4.446956, 15.641536], [4.464562, 4.132757, 8.335062], [4.47936, 4.132016, 16.311862], [0.504551, 0.126513, 1.851769], [0.491792, 0.113823, 9.895254], [0.5034, 0.108373, 17.877695], [2.329544, 2.944894, 1.957128], [2.35568, 2.956471, 9.98346], [2.371952, 2.97158, 17.986728], [1.142376, 1.675749, 4.359951], [1.147897, 1.707117, 12.357791], [1.228033, 1.655184, 20.359431], [3.962088, 1.102501, 3.595867], [3.972015, 1.123884, 11.608019], [4.004237, 1.141759, 19.541337], [1.704904, 4.50441, 4.379535], [1.724457, 4.531811, 12.379057], [1.767445, 4.559985, 20.413093], [4.533576, 3.927036, 3.612261], [4.548575, 3.948579, 11.629284], [4.593163, 3.930272, 19.563164], [5.186414, 5.528642, 6.085875], [5.20468, 5.541873, 14.091821], [3.32436, 2.685692, 5.999682], [3.340792, 2.699225, 14.003615], [3.476297, 2.508133, 22.0045], [-0.057025, -0.015805, -0.121873], [0.018824, 0.005232, 7.995692], [0.031702, 0.001709, 15.983816], [2.838824, 2.825232, 7.995692], [2.857936, 2.829059, 15.992806], [0.015669, -0.020647, 3.981412], [0.028236, 0.007848, 11.993538], [0.010714, 0.011796, 19.974198], [2.833243, 2.805075, 3.981371], [2.848236, 2.827848, 11.993538], [2.90359, 2.85093, 20.009711], [2.866459, 5.430534, 1.952629], [2.883452, 5.472771, 9.945902], [2.886625, 5.477302, 17.929445], [5.615168, 2.557908, 1.93473], [5.626719, 2.630362, 9.944809], [5.650007, 2.620183, 17.900708], [2.794122, 0.171116, 6.040335], [2.81302, 0.182925, 14.041173], [0.054617, 3.009816, 6.038442], [0.069753, 3.025333, 14.042266], [0.114998, 3.082178, 21.929634], [1.202315, 1.694025, 23.418623], [1.146789, 1.739054, 31.796083], [1.154816, 1.735285, 40.185766], [4.053094, 1.159436, 24.812016], [3.966789, 1.109722, 33.165147], [3.98639, 1.144687, 41.589465], [4.052792, 1.033516, 0.311467], [1.864458, 4.606883, 23.408402], [1.776743, 4.559054, 31.796083], [1.76261, 4.558484, 40.186298], [4.617206, 3.928814, 24.746843], [4.596743, 3.929722, 33.165147], [4.563668, 3.967155, 41.600418], [4.614544, 4.012639, 0.304428], [0.916011, 0.439078, 26.213247], [0.877104, 0.422971, 34.579108], [0.895124, 0.457756, 43.018655], [2.030167, 3.269382, 26.198832], [2.046428, 3.242971, 34.579108], [2.008038, 3.27419, 42.991346], [1.144696, 1.747704, 28.975161], [1.146789, 1.739054, 37.362132], [1.121909, 1.769913, 45.876552], [3.978783, 1.132232, 27.608157], [3.966789, 1.109722, 35.993068], [3.997107, 1.161568, 44.397367], [1.762903, 4.556894, 28.994515], [1.776743, 4.559054, 37.362132], [1.786925, 4.583276, 45.857926], [4.567854, 3.965748, 27.575552], [4.596743, 3.929722, 35.993068], [4.548666, 3.986921, 44.429701], [4.946367, 5.446001, 22.00231], [4.863071, 5.249534, 30.385328], [4.866428, 5.245805, 38.776093], [4.944602, 5.333954, 47.269843], [3.696783, 2.433221, 30.383429], [3.697104, 2.425805, 38.776093], [3.644479, 2.457958, 47.113173], [0.11654, 0.00174, 24.128995], [0.051766, 0.014388, 32.480615], [0.062382, 0.025501, 40.90293], [2.843109, 2.834647, 24.140185], [2.871766, 2.834388, 32.480615], [2.856121, 2.845844, 40.891527], [2.855664, 2.832036, -0.147465], [0.059639, 0.020039, 28.291141], [0.051766, 0.014388, 36.6776], [0.065523, 0.041445, 45.137851], [2.863144, 2.848384, 28.288769], [2.871766, 2.834388, 36.6776], [2.809006, 2.839845, 45.073073], [3.046863, 5.367746, 26.175653], [3.00914, 5.350002, 34.579108], [3.037306, 5.369637, 43.007174], [5.53447, 2.527473, 26.198102], [5.554392, 2.530002, 34.579108], [5.503495, 2.54926, 43.01742], [2.759399, 0.321398, 21.895152], [2.735541, 0.324611, 30.388014], [2.734392, 0.318774, 38.776093], [2.734156, 0.306033, 47.291978], [0.190965, 3.143974, 30.393666], [0.18914, 3.138774, 38.776093], [0.123987, 3.156522, 47.31446]]}}, "run_times": ["r²SCAN relaxation of a strained layer in the DFT code, 4 runs (20 atoms): 69 to 97 s each on 16 vCPUs (AMD EPYC, Intel Xeon).", "r²SCAN bands and permittivity of a strained layer in the DFT code, 2 runs (20 atoms): 129 to 208 s each on 16 vCPUs (Intel Xeon).", "r²SCAN, HSE06, dielectric-dependent hybrid and spin–orbit levels of a strained layer in the DFT code, 2 runs (20 atoms): 222 to 292 s each on 16 vCPUs (AMD EPYC, Intel Xeon).", "r²SCAN relaxation of the superlattice (120 atoms): 260 s on 16 vCPUs (AMD EPYC)."]}